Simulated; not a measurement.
{"formula": "NaSn(C2O4)F·H2O", "space_group": "P-1", "property": "effective masses", "method": {"name": "r²SCAN+rVV10 without spin–orbit coupling or phonons, as the bare bands' conductivity masses, averaged over each edge's carriers at 300 K", "program": "The DFT code and BoltzTraP2 26.3.1"}, "notes": ["A carrier's mass is the harmonic mean over directions.", "The distance to the next band is the least at one k-point, among the states within 0.1 eV of the edge.", "Coordinates of k are in the reciprocal axes of the conventional cell.", "The remaining notes are on the crystal's structure and ground state.", "The gap in r²SCAN+rVV10 is typically 20 to 30% too narrow, by our tests."], "caution": "Some of these results are doubtful; see the notes after them.", "values": {"electron_mass_mₑ": 5.4, "electron_masses_by_direction_mₑ": {"at 13° from the normal to the ab plane": 3.0, "at 25° from a": 6.6, "at 17° from b": 14}, "electron_density_of_states_mass_mₑ": 6.4, "effective_density_of_conduction_states_at_300_K_per_cm3": 4.1e+20, "conduction_bottom_at": "zone-boundary point k = (0, 0, 0.5)", "distance_to_the_next_conduction_band_eV": 0.2, "hole_mass_mₑ": 2.3, "hole_masses_by_direction_mₑ": {"at 15° from a": 1.2, "at 23° from [110]": 3.2, "at 8° from the normal to the ab plane": 9.3}, "hole_density_of_states_mass_mₑ": 2.8, "effective_density_of_valence_states_at_300_K_per_cm3": 1.2e+20, "valence_top_at": "zone-boundary point k = (0.5, 0, 0)", "distance_to_the_next_valence_band_eV": 0.34}, "structure": {"cell": {"a": 5.938, "b": 6.937, "c": 8.147, "alpha": 109.72, "beta": 108.01, "gamma": 97.42}, "sites": [["Na", "2i", 0.0843, 0.2576, 0.4847], ["Sn", "2i", 0.0822, 0.239, 0.9572], ["H", "2i", 0.3021, 0.7051, 0.8094], ["H", "2i", 0.369, 0.683, 0.633], ["C", "2i", 0.3711, 0.7765, 0.3585], ["C", "2i", 0.4756, 0.8154, 0.2168], ["O", "2i", 0.1432, 0.7642, 0.3197], ["O", "2i", 0.2492, 0.6235, 0.675], ["O", "2i", 0.2979, 0.1522, 0.7388], ["O", "2i", 0.322, 0.8082, 0.066], ["O", "2i", 0.4876, 0.2396, 0.5021], ["F", "2i", 0.0336, 0.0846, 0.1766]], "relaxed_in": "r²SCAN+rVV10", "starting_structure": "a measured one from the Crystallography Open Database"}, "ground_state": {"method": "r²SCAN+rVV10", "program": "dft", "energy_above_hull_meV_per_atom": 109, "magnetic_order": "none"}, "notes_on_the_results": {"notes": ["The remaining notes are on the crystal's structure and ground state.", "Its volume ends 6% smaller than in the measured structure from which it began."], "on_the_method": {"known_error": "We have no test on bands as narrow as its electrons', whose masses depend strongly on the functional, and whose real carriers often hop as small polarons, while in our tests the holes' masses of nine semiconductors were 13% off HSE06's."}}, "run_times": {"this_property": ["r²SCAN+rVV10 single point with band energies, 6 runs (24 atoms, 36 k-points): from 7 s (bands at 1 k-point) to 19 s (bands at 320 k-points) on 16 vCPUs (AMD EPYC), summing to 94 s.", "BoltzTraP2, band interpolation and Boltzmann transport (24 atoms, 4 bands, 612 irreducible k-points): 8 s on 4 vCPUs (Intel Xeon).", "Together these used 26 vCPU-minutes."]}}